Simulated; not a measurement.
{"formula": "InGa3O6", "space_group": "P-1", "property": "core-level binding energy in X-ray photoemission", "of": {"line": "O 1s"}, "method": {"name": "HSE06 without the valence electrons' spin–orbit coupling, with a core electron taken out of one atom in a supercell of 80 atoms, and the valence electrons relaxed (ΔSCF)", "program": "dft", "known_error": "In our tests without moments, this calculation in HSE06 missed 25 measured lines of B to Ti by 0.45 eV on average, mostly on the low side."}, "notes": ["The hole leaves the supercell charged. The DFT code adds 0.55 eV for its periodic images, with the electrons' permittivity of 3.7 to 3.9 that it gives in r²SCAN.", "Counted from the valence band's top, an energy tells as much of that top as of the atom's charge, and a spectrum that is counted from the Fermi level would lie higher.", "The sites of O are numbered as the structure lists them, and a value without a site is the mean over its atoms.", "The energies are the calculation's own, with no measured line to set their scale. In the supercell, the DFT code's search for a lower state of the electrons was off. Satellites, vibrations and surfaces are left out.", "The remaining notes are on the crystal's structure and ground state.", "The gap in r²SCAN is typically 20 to 30% too narrow, by our tests."], "structure": {"cell": {"a": 6.289, "b": 6.498, "c": 6.677, "alpha": 72, "beta": 61.95, "gamma": 75.79}, "sites": [["In", "2i", 0.0768, 0.3118, 0.195], ["Ga", "2i", 0.1081, 0.1729, 0.7089], ["Ga", "2i", 0.4052, 0.8117, 0.2941], ["Ga", "2i", 0.4222, 0.6883, 0.8169], ["O", "2i", 0.0628, 0.6664, 0.0614], ["O", "2i", 0.1295, 0.9665, 0.2635], ["O", "2i", 0.2392, 0.3233, 0.4042], ["O", "2i", 0.3013, 0.6778, 0.6035], ["O", "2i", 0.3683, 0.0101, 0.7688], ["O", "2i", 0.4555, 0.3527, 0.9321]], "relaxed_in": "r²SCAN", "starting_structure": "an ordered model of a disordered alloy, made by putting other elements into a structure from the Materials Project or the Crystallography Open Database and relaxing it with the learned potential PET-OMat"}, "values": {"binding_energy_from_the_valence_band_top_eV": 526.87, "binding_energy_from_the_valence_band_top_by_site_eV": {"O1": 526.95, "O2": 526.96, "O3": 526.62, "O4": 526.62, "O5": 527.07, "O6": 527.01}, "counted_from": "the valence band's top"}, "ground_state": {"method": "r²SCAN", "program": "dft", "energy_above_hull_meV_per_atom": 12, "magnetic_order": "none"}, "notes_on_the_results": {"notes": ["The same calculation in plain r²SCAN gives a mean of 528.39 eV. Part of that difference is the core's own, and alike in all of the element's crystals."]}, "run_times": {"this_property": ["HSE06 single point (20 atoms, 32 k-points): 26 s on 16 vCPUs (AMD EPYC).", "r²SCAN DFPT permittivity and Born charges with their ground state (20 atoms, 100 k-points, further k-points of its own for the field's response): 68 s on 16 vCPUs (AMD EPYC).", "pydefect, image-charge correction: 2 s on 4 vCPUs (Intel Xeon).", "HSE06 ΔSCF core-level binding energy from a ground state and a spin-polarised core-hole run, 6 runs (80 atoms, 8 k-points): 56 to 68 min each on 32 vCPUs (AMD EPYC), summing to 6.1 h.", "r²SCAN single point (20 atoms, 32 k-points): 12 s on 4 vCPUs (AMD EPYC).", "r²SCAN ΔSCF core-level binding energy from a ground state and a spin-polarised core-hole run, 6 runs (80 atoms, 8 k-points): 1.9 to 2.6 min each on 16 vCPUs (AMD EPYC), summing to 13 min.", "Together these used 199 vCPU-hours."]}}